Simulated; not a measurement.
{"step": "MoCl4* + B* → MoCl3* + BCl*", "covered_by": "B*, 18 in the cell, or 16.2 a nm²", "face": "Mo(321)", "about": "Part of a network of reactions for the thermal atomic layer deposition of Mo on itself. The slab was cut from the crystal at rev-vdW-DF2's lattice (a = 3.149 Å), and is 8.2 Å thick, with its lowest 45% of atoms held. It has narrow (110) terraces, between close-packed steps. In rev-vdW-DF2's tests of this slab with Cl, CO and an adatom, a finer k-mesh than the energies' moved an energy of adsorption by up to 0.02 eV (0.9%), a wider cell (where the site was the same) by 0.010 eV (0.5%), and more held layers by 0.007 eV (0.4%), where the percentages are of those energies' mean size.", "method": "Plane-wave PAW DFT in our DFT code. rev-vdW-DF2 made the structures and vibrations, from starts that learned potentials proposed, and r²SCAN+rVV10, optB88-vdW and RPBE are single points on those structures. optB88-vdW is close kin to rev-vdW-DF2, so their agreement shows little. RPBE has no dispersion, so it binds large fragments too weakly, to the slab and to each other. A star marks what is adsorbed. Energies are electronic, with no zero-point energy unless they say so. PET-MAD ran with D3 dispersion. The slab is Mo66, with its lowest 30 atoms held, in a cell of 1.11 nm² by 25 Å, with a dipole correction. Its k-mesh is 2×2 shifted for structures and 3×3 for energies, which are extrapolated from a Gaussian smearing of 0.2 eV. Each energy had a search for lower electronic states. rev-vdW-DF2's also tested for a magnet, and the other methods have spin only where it found one. In a bond or a structure the slab's atoms are marked (s) and the layer's (l), and z is from the slab's highest atom under the layer alone. Atoms count as bonded within 1.22 times the sum of their covalent radii plus 0.1 Å, and hollows of different stacking aren't told apart. Wavenumbers are with the slab held still, so by the reduced mass the stretch of a bond to one of its atoms is too low, by up to about half where that atom is much the lighter. The layer is held still too, so the stretch of a heavy atom's bond to one of its light atoms can be several times too low. The layer serves as the surface. Its atoms stay near their places in the lowest arrangement found in which all touch the slab, and none of the slab's moves by over about 1.8 Å. Each energy is taken against that layer alone. Whatever the equation names is added to the whole layer. Whether such a layer would form, or last at a process's temperature, isn't tested here. Each reactant and product is at its lowest found, in a cell of its own with the whole layer.", "the_layer_alone_in_rev-vdW-DF2": {"copies_by_their_bonds": {"B to 3 Mo": 10, "B to 4 Mo": 6, "B to 5 Mo": 2}, "contacts_of_bonding_length_between_copies": {"B–B": 26}, "it_rebuilds_the_face": "It moves atoms of the slab by up to about 1.2 Å."}, "search": "The learned potential PET-MAD began 18 scans and 40 guesses with the bonds half made, and refined the lowest. DFT tried 1 of its lowest paths, and a lower one may exist. Moves between sites are taken to be faster than the step.", "known_errors": ["Against 15 barriers of small molecules on Ru, Rh, Ir and NiAl, derived from measurements (three are those of functionals that match molecular beams, one of them RPBE), the mean absolute error was 0.41 eV (46% of the mean size) in rev-vdW-DF2, 0.50 (55%) in r²SCAN+rVV10, 0.35 (39%) in optB88-vdW and 0.16 (18%) in RPBE. On average rev-vdW-DF2 put the 7 from the gas 0.56 eV (77%) too low, the 5 splittings on the surface 0.29 eV (31%) too low and the 3 recombinations 0.28 eV (22%) too high. In rev-vdW-DF2, 29 differences between them of over 0.2 eV (0.87 on average) were 58% off, and 86% had the right sign. So rev-vdW-DF2 missed our pass mark (0.2 eV and 25%, with differences under 50% off and 85% right in sign). RPBE met it. Trends between faces are barely tested. No measured case had a halogen, a precursor or a large ligand, or was on Mo or a silicide.", "In all 26 whole reactions that were checked against tabulated enthalpies (of metal halides, carbonyls and RuO₄), all four methods put the way from the gaseous precursor to the film too far uphill, by a mean 1.6 to 1.9 eV a molecule (47% to 57% of the mean size). Their spread doesn't show this error, and how it's shared among the steps is unknown.", "That check is of clean faces. Among spectators only two values were checked, water's binding among O on Ru and CO's barrier to burning among O on Rh (with 0.44 of a layer, against the measured 0.5), and the mean absolute error was 0.18 eV (20% of the mean size) in rev-vdW-DF2, 0.33 (37%) in r²SCAN+rVV10, 0.18 (21%) in optB88-vdW and 0.27 (30%) in RPBE. These are too few for a pass.", "A lower arrangement may exist. A fragment that is no step's reactant has seldom had such a start.", "Of 161 random states and tops on covered faces, a search twice as long from another seed found one lower by over 0.1 eV for 29 (18%), by 1.12 eV at most, and only a higher one for 25. It found one for 1 of the 2 that had none.", "In 14 random cases with no spin in the narrower cells, VASP's r²SCAN+rVV10 gave the saddles' heights over their two ends within 0.008 eV of this program's on average (1.0% of their mean size), and 0.04 eV at worst."], "outcome": "On the lowest proposed path DFT couldn't converge this step's saddle, so the barrier is only an estimate, which may be too high or too low. The top is no stationary point: DFT relaxed it with its reacting coordinates held where PET-MAD's path was highest, and with springs on any other bond within the adsorbate that was about to part. ", "top_above_the_reactants_eV": {"clean": {"rev-vdW-DF2": 1.01, "r²SCAN+rVV10": 1.15, "optB88-vdW": 1.05, "RPBE": 0.86}}, "in_rev-vdW-DF2": {"apart": {"MoCl4*": "Mo to 2 B and 2 Mo; Cl to 1 Mo (×2); Cl to 1 B", "B*": "B to 3 B and 2 Mo"}, "at_the_top": {"bonds_to_the_slab_Å": {"Mo1–B(l)": [2.12, 2.2], "Mo1–Mo(s)": [2.82, 2.85, 3.18, 3.21], "Cl2–Mo(s)": [2.68], "Cl3–Mo(s)": [2.42], "Cl4–Mo(s)": [2.37], "B6–B(l)": [1.86], "B6–Mo(s)": [2.21, 2.29, 2.45, 2.49]}, "own_bonds_Å": {"Mo1–Cl3": 2.46, "Mo1–Cl4": 2.85, "Mo1–Cl5": 2.35, "Cl2–B6": 1.91}, "bader_charge_e": -1.08, "bader_charges_e": {"Mo1": 1.03, "Cl2": -0.59, "Cl3": -0.51, "Cl4": -0.51, "Cl5": -0.5, "B6": -0.01}, "work_function_eV": {"the_layer_alone": 5.0, "with_it": 5.55}, "wavenumbers_cm-1": "29 62 76 83 109 125 133 139 167 207 225 235 279 293 323 418 474 592"}}, "notes": ["The equation's B* is a further atom on the whole layer, which is often bound more weakly than the layer's own, and its coverage isn't the layer's. Handing the same piece to the layer's own atoms is another step, the plain splitting."], "doubts": ["Some of these results are doubtful; see the notes after them."], "notes_on_the_results": {"doubts": ["MoCl4* has a pose 0.40 eV lower in rev-vdW-DF2 that counts as broken, though its Mo–Cl distance is only 3.18 Å, so its energy depends on where a bond is taken to end.", "In rev-vdW-DF2 4 of 6 starts of MoCl4* didn't stay as they were. The lowest of those became MoCl3* + Cl*, 0.40 eV below the given state, which may be short-lived.", "On PET-MAD 13 of 112 starts of MoCl4* broke up, so it may split as it lands. Its state is only the lowest that stayed whole.", "In rev-vdW-DF2 1 of 5 starts of MoCl4* on the clean face didn't stay as they were. The lowest of those became MoCl2* + 2 Cl*, 1.58 eV below the given state, which may be short-lived.", "On PET-MAD 82 of 112 starts of MoCl4* on the clean face broke up, so it may split as it lands. Its state is only the lowest that stayed whole."]}, "run_times": ["a search for a fragment's layers with the learned potential PET-MAD (92 atoms): 2,033 s on 16 vCPUs (AMD EPYC).", "anneals by molecular dynamics, and relaxations with a learned potential, and not DFT (84 atoms): 122 s on one shared H100.", "relaxations with a learned potential, and not DFT (84 atoms): 2 s on one shared H100.", "rev-vdW-DF2 relaxation of a slab in our DFT code, 5 runs (84 atoms): 94 to 237 s each on 16 vCPUs (AMD EPYC, Intel Xeon).", "rev-vdW-DF2 single point on a slab in our DFT code, with a search for lower electronic states, 4 runs (84 to 90 atoms): 40 to 640 s each on 16 vCPUs (AMD EPYC, Intel Xeon).", "a search for a fragment's poses with the learned potential PET-MAD (89 atoms): 1,058 s on 16 vCPUs (Intel Xeon).", "a search for a step's saddles with the learned potential PET-MAD (90 atoms): 1,541 s on 16 vCPUs (Intel Xeon).", "rev-vdW-DF2 search for a saddle and its ends in our DFT code, with the learned potential PET-MAD choosing the steps (90 atoms): 1,646 s on 16 vCPUs (AMD EPYC).", "r²SCAN+rVV10 single point on a slab in our DFT code, with a search for lower electronic states, 2 runs (84 to 90 atoms): 192 to 345 s each on 16 vCPUs (AMD EPYC, Intel Xeon).", "optB88-vdW single point on a slab in our DFT code, with a search for lower electronic states, 2 runs (84 to 90 atoms): 105 to 189 s each on 16 vCPUs (Intel Xeon).", "RPBE single point on a slab in our DFT code, with a search for lower electronic states, 2 runs (84 to 90 atoms): 46 to 61 s each on 16 vCPUs (AMD EPYC, Intel Xeon).", "rev-vdW-DF2 force constants of an adsorbate by finite differences in our DFT code (90 atoms): 616 s on 16 vCPUs (AMD EPYC)."]}